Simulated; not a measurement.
{"reaction": "InH3 + H2S → InH2(SH) + H2", "what": "Exchange of H in indium trihydride with H2S, in the gas", "ligands": {"SH": "sulfanyl"}, "about": "Each species is calculated as one uncharged molecule in vacuum, in its lowest form found, whatever its form in a real solid, liquid or vapour. Molecules are chosen to fill series, and some have never been made.", "series": ["Exchange of H in MH3 with H2S, in the gas", "Exchange of X in InX3 with H2S, in the gas", "Exchange of H in InH3 with a co-reactant, in the gas"], "method": {"program": "Our DFT code, in Gaussian basis sets, with all electrons and scalar relativity (X2C).", "structures": "Shapes, conformers and spins were searched with the learned potential OrbMol-v2. The lowest few of each spin were then relaxed in PBE0-D3(BJ), which also gave the harmonic vibrations. That used x2c-TZVPPall on C and H, and the energies' basis on other atoms.", "energies": "Single points on those structures, each with a search for lower electronic states, in x2c-TZVPPall (quadruple zeta from K on) with added diffuse functions, and with no counterpoise correction. Open shells are unrestricted, and so is a singlet where that lowers it. Each species has the spin that is lowest in ωB97M-V, which is the main method. ωB97M(2) is a double hybrid.", "CCSD(T)": "On restricted Hartree–Fock orbitals, in x2c-TZVPPall, plus MP2's change on going to x2c-QZVPPall with added diffuse functions. Hf to Hg instead have cc-pwCVTZ-PP and cc-pwCVQZ-PP, with core potentials. The valence is correlated, with any shells just under it, and the rest is frozen. It isn't extrapolated to a complete basis.", "ωB97M-V in PySCF": "A repeat in a second code, PySCF, on the same structures, in def2-TZVPPD, which has core potentials beyond Kr and otherwise no relativity.", "thermal_terms": "An ideal gas at 1 bar, of rigid rotors with PBE0-D3(BJ)'s unscaled harmonic vibrations. The entropy of modes under about 100 cm⁻¹ is damped by Grimme's formula. Only one conformer counts, so entropies and free energies of floppy molecules are rough. All the methods share these terms, and the spin–orbit shift.", "charges_and_bond_orders": "Intrinsic charges and spin populations come from our DFT code's own form of intrinsic atomic orbitals, and bond orders are Wiberg–Mayer indices in similar orbitals.", "spin_orbit_coupling": "Its shift is that of self-consistent two-component PBE0, in a triple-zeta basis with spin–orbit core potentials on heavy atoms. A light degenerate radical has its first-order lowering instead, and a free F, Cl or Br atom has its hydride's shift plus that lowering (an atom's from our DFT code's built-in PBE atom)."}, "check_against_measurements": "This reaction counts as unchecked, as the check had too few cases like it. On 30 measured exchange enthalpies (nearly all the mean, per ligand, of replacing all of a centre's halides, methyls or hydrides with HF or water), ωB97M-V is off by a mean of 5 kJ/mol (11%), and passes the marks that were set beforehand.", "check_of_the_search": "Of 139 random reactions that were searched again, with 2.5 times the effort and other random starts, 0 of 263 species and 2 of 32 saddles came out over 4 kJ/mol lower. The largest fall in a barrier was 41 kJ/mol (13%). The reaction enthalpies moved by a mean of 0.1 kJ/mol (0.04%). That leaves out 1 whose repeat hadn't ended.", "products_less_reactants": {"enthalpy_at_298_K_kJ_per_mol": {"ωB97M-V": -80.2, "PBE0-D3(BJ)": -83.8, "r²SCAN-D4": -90.1, "ωB97M(2)": -83.7, "CCSD(T)": -85.2, "ωB97M-V in PySCF": -79.2}, "agreement": "The 6 values agree on its sign. They span 11 kJ/mol, or 14% of ωB97M-V's.", "its_parts_kJ_per_mol": {"ωB97M-V electronic energy": -80.1, "spin–orbit shift": 0.1, "PBE0-D3(BJ) zero-point energy": -1.9, "heating to 298 K": 1.7}, "PBE0-D3(BJ)_entropy_at_298_K_J_per_mol_K": -14, "ωB97M-V_Gibbs_energy_at_1_bar_kJ_per_mol": {"298 K": -76, "500 K": -74, "700 K": -73}, "D3(BJ)_dispersion's_part_of_PBE0's_value_kJ_per_mol": -2.8}, "barrier": {"path": "One step, in the reactant's spin, in which one molecule of the co-reactant binds to the centre, and passes a hydrogen to the leaving ligand's donor atom. No other mechanism was searched, and one may be faster. Any complex of the two reactants isn't calculated here. Where a Lewis acid meets a base such as NH3 or H2O, the barrier from their complex can be higher by 100 kJ/mol or more.", "search": "It's the lowest found in 16 tries with the learned potential OrbMol-v2, refined in PBE0-D3(BJ). It was followed downhill to both sides in PBE0-D3(BJ) too.", "check_against_measurements": "This kind of step is unchecked, as the check had no such case. A check on 9 measured activation energies (of β-hydride elimination from alkyls of B, Al and Ga, and of the decay of SiH4, Si2H6 and GeH4) missed its marks, as only 5 gave a saddle in PBE0. With ωB97M-V added for such saddles, 9 of the same cases give one, and ωB97M-V is off by a mean of 10 kJ/mol (6.3%), and most on Si2H6, whose saddle lies under its products. Its changes between like molecules are 83% off, and too few are clear for a verdict.", "from_the_separate_reactants_to_the_saddle_without_tunnelling": {"enthalpy_at_298_K_kJ_per_mol": {"ωB97M-V": 38.0, "PBE0-D3(BJ)": 15.6, "r²SCAN-D4": 6.6, "ωB97M(2)": 37.7, "CCSD(T)": 36.8, "ωB97M-V in PySCF": 39.0}, "agreement": "The 6 values agree on its sign. They span 32 kJ/mol, or 86% of ωB97M-V's.", "its_parts_kJ_per_mol": {"ωB97M-V electronic energy": 39.2, "spin–orbit shift": 0.3, "PBE0-D3(BJ) zero-point energy": 4.3, "heating to 298 K": -5.8}, "PBE0-D3(BJ)_entropy_at_298_K_J_per_mol_K": -127, "ωB97M-V_Gibbs_energy_at_1_bar_kJ_per_mol": {"298 K": 76, "500 K": 102, "700 K": 127}, "D3(BJ)_dispersion's_part_of_PBE0's_value_kJ_per_mol": -6.4}, "saddle_in_PBE0-D3(BJ)": {"imaginary_wavenumber_cm⁻¹": 1133, "breaking": [{"bond": "S–H", "length_Å": 1.629, "order": 0.49}, {"bond": "In–H", "length_Å": 1.918, "order": 0.47}], "forming": [{"bond": "H–H", "length_Å": 1.111, "order": 0.32}, {"bond": "In–S", "length_Å": 2.687, "order": 0.55}], "moving_hydrogen's_intrinsic_charge_e": 0.14, "centre's_intrinsic_charge_e": 0.57, "atoms_Å": "In 0.000 0.000 0.000; H -0.764 -0.546 -1.421; H 1.866 -0.430 -0.105; H -0.172 1.274 1.116; S 0.568 -2.169 1.482; H 1.570 -1.250 0.584; H 0.383 -3.006 0.449"}}, "rates": {"method": "Transition-state theory for this one path, with no tunnelling or recrossing, for a free precursor molecule in 100 Pa of the co-reactant. It's capped where the step or its reverse would outrun the collisions of hard spheres 5 Å across. Where the two bind by over about 90 kJ/mol, most of the precursor can be held as their complex, and reacts more slowly than this. It's the forward rate alone, in the high-pressure limit, so a small molecule at a reactor's pressure can be far slower, and a surface far faster. The rates aren't checked against measurements, and an error of 10 kJ/mol changes one 8-fold at 300 °C. The methods share their entropies, whose error can be tenfold too, and isn't in the spread.", "200 °C": {"log10_of_the_rate_per_s": {"ωB97M-V": -0.9, "PBE0-D3(BJ)": 1.6, "r²SCAN-D4": 2.6, "ωB97M(2)": -0.8, "CCSD(T)": -0.7}, "spread_across_methods_in_powers_of_ten": 3.5, "in_ωB97M-V": {"set_by": "the saddle", "ΔH_kJ_per_mol": 38, "log10_of_the_prefactor_of_exp(−ΔH/RT)_per_s": 3.3}}, "300 °C": {"log10_of_the_rate_per_s": {"ωB97M-V": 0.0, "PBE0-D3(BJ)": 2.0, "r²SCAN-D4": 2.8, "ωB97M(2)": 0.0, "CCSD(T)": 0.1}, "spread_across_methods_in_powers_of_ten": 2.9, "in_ωB97M-V": {"set_by": "the saddle", "ΔH_kJ_per_mol": 39, "log10_of_the_prefactor_of_exp(−ΔH/RT)_per_s": 3.5}}, "400 °C": {"log10_of_the_rate_per_s": {"ωB97M-V": 0.6, "PBE0-D3(BJ)": 2.3, "r²SCAN-D4": 3.0, "ωB97M(2)": 0.6, "CCSD(T)": 0.7}, "spread_across_methods_in_powers_of_ten": 2.4, "in_ωB97M-V": {"set_by": "the saddle", "ΔH_kJ_per_mol": 39, "log10_of_the_prefactor_of_exp(−ΔH/RT)_per_s": 3.6}}}, "species": [{"species": "InH3", "name": "indium trihydride", "formula": "H3In", "spin": "singlet", "starts_relaxed": {"by the learned potential": 16, "by DFT, until clearly higher": 3}, "in_PBE0-D3(BJ)": {"bonds_to_the_centre": [{"ligand": "H", "count": 3, "distances_Å": {"In–H": 1.725}, "bond_order": 0.94, "relaxed_force_constant_N_per_m": 189, "ligand's_intrinsic_charge_e": -0.18}], "angles_degrees": {"H–In–H": [120]}, "centre's_charge_e": {"intrinsic": 0.55, "Bader": 1.1}, "dipole_moment_D": 0.0, "highest_filled_level_eV": -8.17, "orbital_gap_eV": 6.27, "zero_point_energy_kJ_per_mol": 43.5, "entropy_at_298_K_J_per_mol_K": 229, "strongest_harmonic_infrared_bands_[cm⁻¹,km/mol]": [[603, 333], [622, 185], [1812, 604]], "atoms_Å": "In 0.000 0.000 0.000; H -1.164 -0.651 -1.095; H 1.631 -0.562 -0.040; H -0.467 1.212 1.135"}}, {"species": "H2S", "name": "hydrogen sulfide", "formula": "H2S", "smiles": "S", "spin": "singlet"}, {"species": "InH2(SH)", "name": "dihydrido(sulfanyl)indium", "formula": "H3InS", "spin": "singlet", "starts_relaxed": {"by the learned potential": 24, "by DFT, until clearly higher": 3}, "in_PBE0-D3(BJ)": {"bonds_to_the_centre": [{"ligand": "H", "count": 2, "distances_Å": {"In–H": 1.712}, "bond_order": 0.93, "relaxed_force_constant_N_per_m": 198, "ligand's_intrinsic_charge_e": -0.17}, {"ligand": "SH", "count": 1, "distances_Å": {"In–S": 2.391}, "bond_order": 1.08, "relaxed_force_constant_N_per_m": 179, "ligand's_intrinsic_charge_e": -0.28}], "angles_degrees": {"H–In–H": [130], "H–In–S": [114, 116]}, "centre's_charge_e": {"intrinsic": 0.62, "Bader": 1.15}, "dipole_moment_D": 1.61, "highest_filled_level_eV": -7.44, "orbital_gap_eV": 5.72, "zero_point_energy_kJ_per_mol": 55.1, "entropy_at_298_K_J_per_mol_K": 291, "strongest_harmonic_infrared_bands_[cm⁻¹,km/mol]": [[345, 58], [519, 85], [572, 168], [1843, 113], [1855, 213]], "atoms_Å": "In 0.000 0.000 0.000; H 0.513 -1.633 0.052; H -0.619 0.910 -1.313; S 0.193 1.144 2.091; H -0.280 2.308 1.617"}}, {"species": "H2", "name": "hydrogen", "formula": "H2", "smiles": "[H][H]", "spin": "singlet"}], "run_times": ["search over shapes, conformers and spins, with the learned potential OrbMol-v2, 4 runs (2 to 5 atoms): 10 to 20 s each on 4 vCPUs (AMD EPYC).", "PBE0-D3(BJ) relaxations and vibrations, in our DFT code, 4 runs (2 to 5 atoms): 3 to 107 s each on 4 vCPUs (AMD EPYC).", "single points in four functionals, with PBE0's charges and bond orders, in our DFT code, 5 runs (2 to 7 atoms): 10 to 56 s each on 4 vCPUs (AMD EPYC).", "PBE0 single points without and with spin–orbit coupling, in our DFT code, 5 runs (2 to 7 atoms): 3 to 7 s each on 4 vCPUs (AMD EPYC).", "CCSD(T) in a triple-zeta basis, and MP2 in a quadruple-zeta one, in our DFT code, 3 runs (2 to 4 atoms): 3 to 9 s each on 4 vCPUs (AMD EPYC).", "CCSD(T) in a triple-zeta basis, and MP2 in a quadruple-zeta one, in our DFT code, 2 runs (5 to 7 atoms): 13 to 14 s each on 8 vCPUs (AMD EPYC).", "search for the saddle point, with the learned potential OrbMol-v2 (7 atoms): 56 s on 4 vCPUs (AMD EPYC).", "PBE0-D3(BJ) saddle search and vibrations, in our DFT code (7 atoms): 182 s on 4 vCPUs (AMD EPYC)."]}